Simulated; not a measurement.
{"formula": "MoMnNi6", "space_group": "P4/mmm", "property": "magnetocrystalline anisotropy and orbital moments", "method": {"name": "r²SCAN with spin–orbit coupling, in the projected form, by second variation, summed by tetrahedra", "program": "dft", "known_error": "On 20 ferromagnetic metals in our tests, given their measured structures and orders, it had the measured easy direction for 16 and the anisotropy constant within a factor of two for 10, but another order can reverse its sign. r²SCAN has no unique form for spins that can tilt. On 60 random magnets with small cells, in the DFT code but with smearing, older PAW data and coarser k-meshes, the spin–orbit part in its multicollinear form, which we trust less, differed from the projected form's by a median of 21%, and had the other sign for 6. In the projected form, second variation came within 10% of self-consistent runs for 56 of the 58 of those that had both."}, "notes": ["The anisotropy is for 0 K, and includes the dipolar energy. We haven't tested the orbital moments against measurements.", "The remaining notes are on the crystal's structure and ground state.", "r²SCAN can give a metal moments that are too large, or that the real one lacks, and can choose the wrong order."], "caution": "The crystal's structure or ground state is in some doubt; see the notes after the results.", "structure": {"cell": {"a": 3.577, "c": 7.135}, "sites": [["Mo", "1a", 0, 0, 0], ["Mn", "1b", 0, 0, 0.5], ["Ni", "1c", 0.5, 0.5, 0], ["Ni", "1d", 0.5, 0.5, 0.5], ["Ni", "4i", 0, 0.5, 0.2468]], "relaxed_in": "r²SCAN", "starting_structure": "a calculated one from the Alexandria database"}, "values": {"anisotropy_constant_MJ_per_m3": -0.39, "anisotropy_energy_meV_per_magnetic_atom": -0.11, "easy_plane_at_right_angles_to": "c", "direction_is_clear_of_the_k_point_error": true, "orbital_moments_μB": {"spins along c": {"Mn": 0.016, "Ni2": 0.023, "Ni3": 0.015}, "spins along a": {"Mn": 0.015, "Ni2": 0.025, "Ni3": 0.014}}}, "ground_state": {"method": "r²SCAN", "program": "dft", "energy_above_hull_meV_per_atom": 36, "magnetic_order": "antiferromagnetic", "kind_of_order_is_decided_in_this_method": false}, "notes_on_the_results": {"notes": ["In the calculated order, spins are parallel out to 5.66 Å, and opposed in all of the Mn–Mn pairs at 7.14 Å and in all of the Ni2–Ni2 pairs at 7.14 Å. That leaves out the Ni atoms with smaller moments. An element's sites are numbered as they come in the structure. The real crystal's pattern can be another.", "Spin–orbit coupling is added to the collinear state by second variation. In r²SCAN the spin moments within atomic spheres are Mn ±3.79, Ni2 ±0.52, Ni3 ±0.28 μB. The magnetic atoms are taken to be those of Mn and Ni2.", "The spins lie in the plane at right angles to c. Along c they cost 0.110 meV per magnetic atom more, so K = −0.386 MJ/m³, to within about 0.004 from the k-points and how they are summed.", "In meV per magnetic atom, the energy along a less that along c is made of −0.015 from spin–orbit coupling in second variation with smearing, +0.002 from removing the smearing and −0.097 from the dipolar fields between the atoms (without a sample's shape). Half the change in each element's spin–orbit energy is Mo −0.009, Mn +0.022, Ni −0.030. That splits what two elements cause together equally between them, and would add up to the first part if second order were exact.", "Orbital moments are means over a site's atoms, projected on orthogonalised (Löwdin) atomic orbitals, in second variation, and positive where parallel to the atom's spin.", "The dipolar part is summed over the spin density of the run without spin–orbit coupling. It leaves out each atom's field on itself, taking an atom to be all the points that lie nearest to it.", "In its projected form, r²SCAN sees the spin density only along the direction that is being tested, so a tilt of the spins away from that direction has no exchange field.", "The finest k-mesh has 2,904 points. The directions' energies are summed on it by tetrahedra, which have no smearing but converge more slowly with the k-mesh. The density, the spin and orbital moments and the elements' shares have a Gaussian smearing of 0.1 eV. The PAW data and the cutoff, of 528 eV, are the defaults of the DFT code.", "The remaining notes are on the crystal's structure and ground state.", "The magnetic order is undecided, since the lowest states are too close to rank with confidence."]}, "run_times": {"this_property": ["r²SCAN single point (16 atoms, 363 k-points, spin-polarised): 55 s on 8 vCPUs (Intel Xeon).", "NumPy and SciPy, dipolar sum over the spin density: 10 s on 8 vCPUs (Intel Xeon).", "r²SCAN single point with force-theorem magnetic anisotropy, continued from the converged state (16 atoms, 363 k-points, 2,904-point k-mesh for the non-self-consistent bands, spin-polarised): 15 min on 8 vCPUs (Intel Xeon).", "Together these used 2.1 vCPU-hours."]}}